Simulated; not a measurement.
{"formula": "Ca2AlO3Cl", "space_group": "P4/nmm", "property": "electric field gradients and quadrupole couplings", "method": {"name": "r²SCAN+rVV10", "program": "dft", "known_error": "In our tests on 74 crystals, 83 quadrupole couplings of various elements lay typically 10% from the measured ones, and within 25% four times in five, though small ones can be far off."}, "notes": ["The gradients are for atoms at rest. Vzz is the tensor's principal value of largest size. A coupling is the size of eQVzz/h, for the isotope's tabulated quadrupole moment Q (Stone, IAEA, INDC(NDS)-0833, 2021). A site's number counts its element's sites in the structure's order.", "The remaining notes are on the crystal's structure and ground state.", "The gap in r²SCAN+rVV10 is typically 20 to 30% too narrow, by our tests."], "structure": {"origin_choice": 2, "cell": {"a": 3.665, "c": 14.015}, "sites": [["Ca", "2c", 0.25, 0.25, 0.089], ["Ca", "2c", 0.25, 0.25, 0.3303], ["Al", "2c", 0.25, 0.25, 0.8001], ["O", "2c", 0.25, 0.25, 0.9281], ["O", "4f", 0.75, 0.25, 0.2233], ["Cl", "2c", 0.25, 0.25, 0.5846]], "relaxed_in": "r²SCAN+rVV10", "starting_structure": "a calculated one, made by putting other elements into a structure from the Materials Project or the Crystallography Open Database and relaxing it with the learned potential PET-OMat"}, "values": {"sites": {"Ca1": {"Vzz_1e21_V_per_m2": -2.91, "asymmetry": 0.0, "isotope": "43Ca", "quadrupole_coupling_size_MHz": 2.87, "highest_NQR_line_MHz": 0.614}, "Ca2": {"Vzz_1e21_V_per_m2": 0.31, "asymmetry": 0.0, "isotope": "43Ca", "quadrupole_coupling_size_MHz": 0.304, "highest_NQR_line_MHz": 0.065}, "Al": {"Vzz_1e21_V_per_m2": 1.36, "asymmetry": 0.0, "isotope": "27Al", "quadrupole_coupling_size_MHz": 4.83, "highest_NQR_line_MHz": 1.45}, "O1": {"Vzz_1e21_V_per_m2": -0.26, "asymmetry": 0.0, "isotope": "17O", "quadrupole_coupling_size_MHz": 0.162, "highest_NQR_line_MHz": 0.049}, "O2": {"Vzz_1e21_V_per_m2": -4.18, "asymmetry": 0.74, "isotope": "17O", "quadrupole_coupling_size_MHz": 2.59, "highest_NQR_line_MHz": 0.715}, "Cl": {"Vzz_1e21_V_per_m2": -0.34, "asymmetry": 0.0, "Vzz_axis": "along c (towards a neighbouring Al)", "isotope": "35Cl", "quadrupole_coupling_size_MHz": 0.671, "highest_NQR_line_MHz": 0.335}}}, "ground_state": {"method": "r²SCAN+rVV10", "program": "dft", "energy_above_hull_meV_per_atom": 0, "magnetic_order": "none"}, "notes_on_the_results": {"notes": ["By Löwdin's projections, Cl's p orbital along the axis of Vzz holds 1.83 electrons, and the two across it 1.83 each on average. These counts move charge from anions to cations, so they compare only between sites with like neighbours, and to about 0.03 electron. In our tests an imbalance of under 0.2 electron followed the gradient poorly."]}, "run_times": {"this_property": ["r²SCAN+rVV10 single point with electric field gradients (14 atoms, 196 k-points): 20 s on 4 vCPUs (Intel Xeon).", "r²SCAN+rVV10 single point (14 atoms, 196 k-points): 18 s on 4 vCPUs (Intel Xeon).", "Together these used 2.5 vCPU-minutes."]}}